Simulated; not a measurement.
{"formula": "LaAgAu4", "space_group": "F-43m", "property": "plasma frequency and Fermi velocity", "method": {"name": "r²SCAN", "program": "The DFT code and BoltzTraP2 26.3.1", "known_error": "In our tests on 28 metals, its plasma frequencies missed the measured ones by 13% in the median and were mostly too high, most of all in the magnets Fe and FeSn, at 1.7 and 2.6 times the measured."}, "notes": ["BoltzTraP2 interpolated the bands from 165 irreducible k-points. The sums over the Fermi surface are at 300 K, without spin–orbit coupling. The plasma frequency is Drude's, unscreened. All electrons are taken to have one mean free path λ, which isn't calculated. Correlations that make electrons heavier are left out."], "values": {"plasma_frequency_eV": 3.58, "rms_fermi_velocity_1e5_m_per_s": 4.46, "resistivity_times_mean_free_path_1e-16_ohm_m2": 19.1}, "structure": {"cell": {"a": 7.892}, "sites": [["La", "4a", 0, 0, 0], ["Ag", "4c", 0.25, 0.25, 0.25], ["Au", "16e", 0.6242, 0.6242, 0.6242]], "relaxed_in": "r²SCAN", "starting_structure": "a calculated one from the Alexandria database"}, "ground_state": {"method": "r²SCAN", "program": "dft", "energy_above_hull_meV_per_atom": 66, "magnetic_order": "none"}, "notes_on_the_results": {"notes": ["On their own k-mesh, these sums have 0.51 states per eV and atom at the Fermi level."]}, "run_times": {"this_property": ["r²SCAN single point with band energies, 3 runs (6 atoms, 7×7×7 k-mesh): from 13 s (bands at 35 k-points) to 23 s (bands at 165 k-points) on 4 vCPUs (Intel Xeon), summing to 53 s.", "r²SCAN single point with band energies, 2 runs (6 atoms, 7×7×7 k-mesh, bands at 320 k-points): 28 to 30 s each on 16 vCPUs (Intel Xeon).", "BoltzTraP2, band interpolation and Boltzmann transport, 3 runs (6 atoms, 3 bands): from 7 s (165 irreducible k-points) to 11 s (72 irreducible k-points) on 4 vCPUs (AMD EPYC), summing to 28 s.", "Together these used 21 vCPU-minutes."]}}